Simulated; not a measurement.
{"formula": "Pt6Ge5", "space_group": "P2_1/m", "property": "relaxed structure and formation energy", "method": {"name": "r²SCAN", "program": "our DFT code", "known_error": "On alloys and other crystals with few anions or none in our tests, it missed measured formation enthalpies by 0.05 eV per atom and volumes by 1.5% on average. Its competing phases and elements may have used any of our builds. Put on one zero, their energies agreed within 0.13 meV per atom in nine of ten, but about one magnetic run in fifty ended in another state."}, "notes": ["A learned potential took the relaxation's first steps, and DFT finished it. No distortion of lower symmetry was looked for, except any that an order of spins or orbitals brings, so the crystal may be unstable against one.", "The values with spin–orbit coupling rest on a further run, with no atom moved. All the others leave it out. In our tests on six compounds, our DFT code and VASP differed by 0.01 eV per atom on average in the coupling's effect on the formation energy.", "The hull is built from a list of measured and predicted phases of these elements, in the same method. Most of those were relaxed by a learned potential and then loosely by DFT, which in a few left the potential's cell as it was.", "In our tests the cohesive energies of 22 transition metals missed by 0.4 eV per atom on average, and a compound carries its elements' errors in proportion.", "The states at the Fermi level are averaged over about 0.1 eV.", "A label such as Pt1 counts that element's sites, in the structure's order.", "The formation energy is relative to fcc Pt and diamond Ge.", "Our list of phases has no other structure of this formula, so none was compared."], "structure": {"cell": {"a": 6.311, "b": 3.662, "c": 15.807, "beta": 93.79}, "sites": [["Pt", "2e", 0.0078, 0.25, 0.2795], ["Pt", "2e", 0.1954, 0.25, 0.9985], ["Pt", "2e", 0.2816, 0.25, 0.8223], ["Pt", "2e", 0.3502, 0.25, 0.1751], ["Pt", "2e", 0.5264, 0.25, 0.5746], ["Pt", "2e", 0.8443, 0.25, 0.4461], ["Ge", "2e", 0.2214, 0.25, 0.431], ["Ge", "2e", 0.2305, 0.25, 0.6661], ["Ge", "2e", 0.5721, 0.25, 0.9342], ["Ge", "2e", 0.6923, 0.25, 0.7213], ["Ge", "2e", 0.9426, 0.25, 0.1178]], "relaxed_in": "r²SCAN", "before_relaxation": {"source": "a guess, made by putting other elements into another crystal's structure, and relaxing or resizing it with learned potentials", "space_group": "P2_1/m", "cell": {"a": 6.343, "b": 3.653, "c": 15.909, "beta": 93.58}, "sites": [["Pt", "2e", 0.0085, 0.25, 0.2834], ["Pt", "2e", 0.1967, 0.25, 0.997], ["Pt", "2e", 0.2831, 0.25, 0.8224], ["Pt", "2e", 0.3386, 0.25, 0.1738], ["Pt", "2e", 0.5338, 0.25, 0.5746], ["Pt", "2e", 0.8377, 0.25, 0.4466], ["Ge", "2e", 0.2156, 0.25, 0.4323], ["Ge", "2e", 0.2373, 0.25, 0.6666], ["Ge", "2e", 0.5742, 0.25, 0.9338], ["Ge", "2e", 0.6928, 0.25, 0.7211], ["Ge", "2e", 0.9414, 0.25, 0.1187]]}}, "values": {"formation_energy_eV_per_atom": -0.454, "energy_above_hull_meV_per_atom": 5, "cohesive_energy_eV_per_atom": 5.32, "band_gap_eV": 0.0, "states_at_fermi_level_per_eV_per_atom": 0.18, "unenhanced_sommerfeld_coefficient_mJ_per_K2_per_mol_of_atoms": 0.43, "density_g_per_cm3": 13.97, "volume_Å3_per_atom": 16.57, "magnetic_order": "none", "formation_energy_with_spin_orbit_eV_per_atom": -0.419, "band_gap_with_spin_orbit_eV": 0.0, "states_at_fermi_level_with_spin_orbit_per_eV_per_atom": 0.17, "dimensions_of_bonding": 3, "is_polar": false, "nearest_neighbours_Å": {"Pt–Ge": 2.41}, "neighbours": {"Pt1 and Pt2": "6 Ge at 2.54 to 2.70 Å and 4 Pt at 2.80 to 3.07 Å", "Pt3": "5 Ge (4 at 2.46 to 2.53 and 1 at 3.13 Å) and 5 Pt (1 at 2.87, 2 at 2.96 and 2 at 2.98 Å)", "Pt4": "5 Ge (2 at 2.48, 2 at 2.59 and 1 at 2.67 Å) and 4 Pt (1 at 2.80, 1 at 2.90 and 2 at 2.96 Å)", "Pt5": "5 Ge (4 at 2.43 to 2.48 and 1 at 2.88 Å) and 5 Pt (1 at 2.95, 2 at 2.97 and 2 at 2.99 Å)", "Pt6": "5 Ge (1 at 2.41, 2 at 2.57 and 2 at 2.72 Å) and 6 Pt at 2.89 to 3.11 Å", "Ge1 and Ge5": "7 Pt at 2.41 to 2.88 Å", "Ge2": "6 Pt at 2.44 to 2.57 Å", "Ge3": "6 Pt at 2.46 to 2.65 Å", "Ge4": "6 Pt (3 at 2.48, 2 at 2.63 and 1 at 3.13 Å) and 3 Ge (1 at 2.99 and 2 at 3.10 Å)"}, "shortest_distances_of_other_pairs_Å": {"Ge–Ge": 2.96}, "lowest_mixture_of_other_formulas": [{"formula": "PtGe", "space_group": "Pnma", "share_of_atoms": 0.727, "formation_energy_eV_per_atom": -0.471, "structure_is_from": "the Materials Project"}, {"formula": "Pt2Ge", "space_group": "I4/mmm", "share_of_atoms": 0.273, "formation_energy_eV_per_atom": -0.428, "structure_is_by_analogy": true}], "energy_above_that_mixture_meV_per_atom": 5}, "notes_on_the_results": {"notes": ["The relaxed crystal is itself among the listed phases, one built by analogy with a form of Pt₆Si₅.", "No lower state came from starting with parallel spins."]}, "run_times": {"relaxation_and_ground_state": ["The learned potential PET-MAD, first guess at the structure, which DFT may not use (22 atoms): 13 s on 4 vCPUs (AMD EPYC).", "Our DFT code, r²SCAN single point (22 atoms, 24 k-points, spin-polarised): 28 s on 4 vCPUs (AMD EPYC).", "Our DFT code, r²SCAN single point, 4 runs (22 atoms): from 16 s (96 k-points, light settings) to 28 s (256 k-points) on 16 vCPUs (AMD EPYC), summing to 88 s.", "Our DFT code, r²SCAN relaxation, 2 runs (22 atoms): 34 s (100 k-points, 7 steps) and 45 s (256 k-points, 4 steps) on 16 vCPUs (AMD EPYC).", "Our DFT code, r²SCAN single point with band energies (22 atoms, 120 k-points, bands at 187 k-points): 36 s on 16 vCPUs (AMD EPYC).", "Our DFT code, r²SCAN single point with density of states (22 atoms, 70 k-points, 560-point k-mesh for the density of states): 30 s on 16 vCPUs (AMD EPYC).", "Our DFT code, r²SCAN+SOC single point with density of states (22 atoms, 70 k-points, 560-point k-mesh for the density of states): 2.2 min on 16 vCPUs (AMD EPYC).", "Together these used 1.7 vCPU-hours."]}}